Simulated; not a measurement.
{"formula": "Sr3AlN3", "space_group": "P2_1/c", "property": "surface energy and band edges", "of": {"face": "(0 0 1)", "termination": "Sr, with N at 0.22 Å beneath it as cut"}, "method": {"name": "r²SCAN on a slab, with HSE06 for the band edges that are marked so", "program": "dft", "known_error": "In our tests on ten faces, ionisation energies were on average 0.4 eV off in HSE06 and 0.8 in r²SCAN, and up to 1.1 and 1.7 too low (MgO), and seven faces' affinities 0.3 and 0.4 eV off on average, and up to 0.9 and 1.2; the surface energy is untested."}, "notes": ["The band edges are the crystal's own, and leave out the face's states in the gap.", "The cut breaks 17.1 Sr–N (2.52 to 2.81 Å) bonds per nm², for the two new faces together.", "The slab is bare and stoichiometric. A learned potential (PET-OMat) chose its cut and starting positions, from which r²SCAN relaxed it, with its middle held. A reconstruction may have been missed.", "The remaining notes are on the crystal's structure and ground state.", "The gap in r²SCAN is typically 20 to 30% too narrow, by our tests."], "caution": "Some of these results are doubtful; see the notes after them.", "structure": {"cell": {"a": 7.284, "b": 6.427, "c": 10.209, "beta": 94.16}, "sites": [["Sr", "4e", 0.0583, 0.141, 0.1512], ["Sr", "4e", 0.3567, 0.7028, 0.7998], ["Sr", "4e", 0.362, 0.1996, 0.9299], ["Al", "4e", 0.1551, 0.5854, 0.0605], ["N", "4e", 0.1, 0.0426, 0.3908], ["N", "4e", 0.2505, 0.6384, 0.5333], ["N", "4e", 0.3224, 0.0661, 0.6784]], "relaxed_in": "r²SCAN", "starting_structure": "a guess, made by putting other elements into another crystal's structure, and relaxing or resizing it with learned potentials", "slab": {"atoms": 84, "thickness_A": 30.5, "surface_cell": {"a": 6.43, "b": 7.28, "gamma": 90.0}}}, "values": {"surface_energy_J_per_m2": 0.93, "ionisation_energy_eV": 2.28, "electron_affinity_eV": -0.05, "ionisation_energy_hse06_eV": 2.49, "electron_affinity_hse06_eV": -0.35, "gap_at_face_eV": 0.8, "empty_surface_states_below_conduction_bottom_eV": 1.54, "tensile_surface_stress_averaged_over_directions_N_per_m": 2.4, "outer_atoms_move_out_from_slab_middle_A": {"Sr": 0.08}}, "ground_state": {"method": "r²SCAN", "program": "dft", "energy_above_hull_meV_per_atom": 14, "magnetic_order": "none"}, "notes_on_the_results": {"notes": ["The lowest of the face's empty states lies only 1.48 eV under the vacuum level, and so may reach well outside the face.", "The remaining notes are on the crystal's structure and ground state.", "Learned potentials relaxed some other structures of this formula and put them higher, and DFT didn't calculate them, so one may still be lower."]}, "run_times": {"this_property": ["The learned potential PET-OMat, first guess at the structure, which DFT may not use (28 atoms): 15 s on 4 vCPUs (Intel Xeon).", "The learned potential PET-OMat, screening and relaxations of candidate slabs, 4 runs: from 81 s (at most 128 atoms, 1 face) to 9.7 min (at most 128 atoms, 13 faces) on 16 vCPUs, summing to 18 min.", "r²SCAN relaxation in a fixed cell, 8 runs (cell with vacuum): from 27 s (56 atoms, 6 k-points, 6 steps) to 90 s (84 atoms, 12 k-points, 7 steps) on 16 vCPUs (AMD EPYC), summing to 7.4 min.", "r²SCAN single point, 14 runs: from 9 s (28 atoms, 75 k-points) to 60 s (84 atoms, 20 k-points, cell with vacuum) on 16 vCPUs, summing to 7.3 min.", "r²SCAN single point with band energies, 4 runs (84 atoms, cell with vacuum): from 67 s to 2.8 min (both of those: 15 k-points, bands at 14 k-points) on 16 vCPUs (AMD EPYC), summing to 8.1 min.", "r²SCAN single point with band energies, 2 runs (28 atoms, bands at 1 k-point): 11 s (18 k-points) and 16 s (24 k-points) on 4 vCPUs (AMD EPYC).", "HSE06 single point with band energies (28 atoms, 24 k-points, bands at 4 k-points): 31 s on 16 vCPUs (AMD EPYC).", "HSE06 single point, 3 runs (56 atoms, cell with vacuum): from 85 s to 2.4 min (both of those: 6 k-points) on 16 vCPUs (AMD EPYC), summing to 5.7 min.", "Together these used 13 vCPU-hours.", "These runs were for 4 cuts of its faces together."]}}